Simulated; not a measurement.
{"formula": "Rb2CdCl4", "space_group": "I4/mmm", "property": "point defect", "of": {"defect": "Cd vacancy"}, "method": {"name": "r²SCAN+rVV10 supercell at one k-point, searched from several starting structures in PBEsol, corrected for its size, and set against HSE06's band edges", "program": "VASP 6.6.1, with our DFT code for the band edges and the permittivity, and pydefect 0.10.1 for the correction"}, "notes": ["Charges from +2 to −2 were calculated, in a supercell of 56 atoms whose images lie 10.3 Å apart. There, at one mean-value k-point, away from Γ, VASP relaxed 30 defect structures with PBEsol, and then, with r²SCAN+rVV10, the best at each charge that the defect held. A relaxation stops, often at its first step in the second functional, once it is predicted to gain under 4 meV more in the first or 8 meV in the second, and that gain is counted. One that runs out of steps may have up to 50 meV left. The size correction (after Kumagai and Oba) uses a static permittivity of 5.1 to 11.2 by axis.", "Only the nearest neighbours are listed, so longer bonds may be left out.", "The remaining notes are on the crystal's structure and ground state.", "The gap of a halide in r²SCAN+rVV10 is typically 25 to 35% too narrow, by our tests."], "caution": "Some of these results are doubtful; see the notes after them.", "values": {"stable_charges": null, "transition_levels": null, "formation_energy_with_fermi_level_at_valence_band_top_eV": null, "formation_energy_with_fermi_level_in_mid_gap_eV": null}, "structure": {"cell": {"a": 5.17, "c": 16.116}, "sites": [["Rb", "4e", 0, 0, 0.3605], ["Cd", "2a", 0, 0, 0], ["Cl", "4c", 0, 0.5, 0], ["Cl", "4e", 0, 0, 0.1613]], "relaxed_in": "r²SCAN+rVV10", "starting_structure": "a calculated one from the Materials Project"}, "ground_state": {"method": "r²SCAN+rVV10", "program": "our DFT code", "energy_above_hull_meV_per_atom": 16, "magnetic_order": "none"}, "notes_on_the_results": {"notes": ["The band edges are HSE06's, by our DFT code, 4.6 eV apart. Aligned by the mean electrostatic potential, HSE06's valence-band top lies 0.51 eV below r²SCAN+rVV10's, and its conduction-band bottom 0.25 eV above r²SCAN+rVV10's, whose gap is 3.82 eV with the supercell's settings. Unless it is said below, a deep level stays put while those edges move, so its depth changes by that edge's shift.", "The defect's levels aren't settled, since at a charge of −2 the whole cell rearranged.", "The study goes on without counting those runs of the defect, so none of the numbers below is settled. As the Fermi level rises through the gap, the defect's charge goes from +2 to +1, then 0, then −1, then −2. (+2/+1) lies 0.63 eV above the valence-band top and 3.95 eV below the conduction-band bottom. (+1/0) lies 0.82 eV above the valence-band top and 3.77 eV below the conduction-band bottom. (0/−1) isn't settled: it comes out 0.90 eV above the valence-band top and 3.68 eV below the conduction-band bottom, but would move towards the trapped hole's level by as much as that one is too deep. The crossing (0/−2) doesn't depend on that, and lies 1.53 eV above the valence-band top. (−1/−2) lies 2.16 eV above the valence-band top and 2.43 eV below the conduction-band bottom: its hole traps itself on a pair of Cl that were 3.91 Å apart. That comes from the closed shell's own orbital, counted from the band edge, which avoids the self-interaction that spreads such a carrier. This level moves with that edge, so HSE06's shift is no part of its depth.", "At a charge of −2, its 6 nearest Cl (at first 2.59 Å away) move by 0.1 to 0.3 Å outwards. At a charge of 0, one Cl atom nearby moves 2.8 Å, and then has 1 Cl at 2.11 Å. At a charge of +1, with one unpaired electron and 54% of the atoms' spin on three Cl, one Cl atom nearby moves 3.4 Å, into the empty site, and then has 1 Cl at 2.33 Å and 1 Cd at 2.78 Å, while one other Cl atom moves 2.2 Å, and 3 atoms have between them formed 2 Cl–Cl bonds of 2.22 to 2.33 Å. At a charge of +2, one Cl atom nearby moves 3.4 Å, and then has 1 Cl at 2.50 Å and 1 Cd at 2.60 Å, while 2 other Cl atoms move 1.8 to 2.1 Å, and 4 atoms have between them formed 2 Cl–Cl bonds of 2.14 Å. At a charge of −1 the defect has the trapped hole. It is shared by two Cl, which close from 3.91 to 2.72 Å and hold 52% and 39% of its orbital.", "Formation energy, not settled: 1.40 eV with the Fermi level in mid-gap (1.47 eV at the valence-band top and −3.19 eV at the conduction-band bottom), under the conditions of growth that favour the defect most, with a chemical potential, counted from the element at 0 K, of −2.12 eV for Cd, in equilibrium with Cl₂ gas at 1000 K and 1 bar, solid Rb₄CdCl₆ from the Materials Project and solid RbCdCl₃ from the Materials Project. Under the conditions that favour it least, it costs 2.12 eV more. Where the energy is below zero, the defect would form until it had moved the Fermi level. These energies put the crystal 16 meV per atom above its competing phases of other formulas, which is within the functional's error, so it is taken as level with them, which narrows the chemical potentials' range or fixes them.", "At a charge of −1 the defect can capture an electron from the conduction-band bottom, which frees 2.43 eV. Its luminescence isn't settled, since its levels aren't, so these numbers are only for information. The atoms then move, by 11.4 amu^½ Å in mass-weighted distance, and give 1.70 eV to phonons, so the emission peaks at 0.72 eV. Of that relaxation, 0.38 eV is the correction for the cell's size, mostly for the ions' polarisation beyond it. The motion and its forces are only those within the cell. By the forces that set off that motion, the phonons' mean energy is 25 meV, and so the Huang–Rhys factor is 68. That makes the band 0.49 eV wide at half its height in the cold, and 0.73 eV at 300 K. The two states' parabolas cross 0.08 eV up, which is the classical barrier to capture without light. Any error in HSE06's gap passes into these energies.", "At a charge of −2 at least one starting structure didn't settle, or rearranged the whole cell, and is left out. At a charge of 0 or above, the vacancy's holes can bond the anions around it in many ways. So further starting structures brought those anions together, or moved one towards the empty site. The most promising new structures, if any, were also relaxed in r²SCAN+rVV10, and count where it finds them clearly lower. A still lower one isn't ruled out.", "These further numbers aren't settled. Another state at a charge of −2 isn't counted, since the whole cell rearranged. If it is counted, then by r²SCAN+rVV10's own states, at +2, +1, 0, −1 and −2, without the trapped one, (0/−2) lies 1.50 eV above the valence-band top. The formation energy in mid-gap is then 1.33 eV, under the conditions of growth that favour the defect most.", "The remaining notes are on the crystal's structure and ground state.", "Learned potentials relaxed some other structures of this formula and put them higher, and DFT didn't calculate them, so one may still be lower."], "on_the_method": {"known_error": "This sort of defect wasn't checked systematically, but donors' levels deeper than 0.1 eV were 0.4 eV from measured ones on average, and anion vacancies' 0.6 eV; formation energies were 0.5 eV off for Schottky and Frenkel pairs, nearly all in halides, and a like calculation of neutral oxygen vacancies was 0.8 eV off."}}, "run_times": {"this_property": ["Our DFT code, r²SCAN single point, 2 runs (7 atoms): 6 s (75 k-points) and 11 s (200 k-points) on 4 vCPUs (AMD EPYC).", "Our DFT code, r²SCAN single point with band energies, 2 runs (7 atoms, 75 k-points): 8 s (bands at 14 k-points) and 11 s (bands at 50 k-points) on 4 vCPUs (AMD EPYC).", "Our DFT code, HSE06 single point with band energies (7 atoms, 32 k-points, bands at 2 k-points): 21 s on 16 vCPUs (AMD EPYC).", "Our DFT code, r²SCAN single point with band energies (7 atoms, 147 k-points, bands at 4 k-points): 11 s on 4 vCPUs (AMD EPYC).", "Our DFT code, r²SCAN DFPT Γ-point phonons, permittivity and Born charges with their ground state (7 atoms, 75 k-points, further k-points of its own for the field's response): 26 s on 16 vCPUs (AMD EPYC).", "pydefect, finite-size charge corrections, 36 runs: 2 to 5 s each on 4 vCPUs, summing to 93 s.", "Its runs, timed or not, include those on the perfect crystal, and any on an element, but not those behind its hull of competing phases."]}}